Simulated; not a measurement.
{"formula": "VPd7", "space_group": "I4/mmm", "property": "orbital make-up of the electronic states", "method": {"name": "r²SCAN, with Löwdin's projections of the states", "program": "our DFT code", "known_error": "In our tests on 61 crystals, our DFT code and VASP agreed within 0.05 eV on a centre and 1 point on a share nine times in ten, but another choice of orbitals often changes a share by 10 to 60% of itself, and typically moves a centre by 0.1 eV, or by 0.3 for an early metal's d and 0.7 for a metal's p."}, "notes": ["Our DFT code projects the states on free atoms' orbitals, made orthogonal by Löwdin's method, and our own script averages over energy, so counts and shares are approximate.", "A shell's centre is the mean energy of the middle 80% of its filled states, over all its element's atoms, and its marks are the means around their 10% and 90% points. Its count includes its share of the bonds, so a formally empty shell has one too.", "Energies are from the Fermi level, and states are counted down to −12 eV, or −17 for V 3d. A shell may have gaps between its marks, so its centre is a mean and needn't be a level. Weight in a distant band can pull a mark far out, and the centre too.", "Densities of states are of both spins, and are converged to about 5%, except beside narrow peaks and in dips. Those at the Fermi level are averaged over about 0.1 eV, so beside a steep edge they take in its tail.", "The rest of the states lies in shells that aren't named, such as most elements' outer s, or in no orbital, as between the atoms. Most metals' empty p shells aren't projected on, so their neighbours' counts and shares take in part of that weight.", "The remaining notes are on the crystal's structure and ground state.", "r²SCAN can give a metal moments that are too large, or that the real one lacks, and can choose the wrong order."], "values": {"filled_shells": {"V 3d": {"electrons_per_atom": 3.6, "centre_eV": -2.11, "lower_mark_eV": -4.7, "upper_mark_eV": -0.2}, "Pd 4d": {"electrons_per_atom": 9.3, "centre_eV": -2.77, "lower_mark_eV": -4.8, "upper_mark_eV": -0.7}}, "states_at_the_fermi_level_per_eV_per_atom": 1.09, "mean_states_per_eV_per_atom_in_ranges_from_the_fermi_level": {"−1.5 to 0 eV": 1.5, "−0.3 to 0 eV": 1.45, "0 to 0.3 eV": 0.84, "0 to 1.5 eV": 0.71}, "shares_at_the_fermi_level_percent": {"Pd 4d": 74, "V 3d": 20, "the rest": 6}, "states_at_the_fermi_level_per_eV_per_atom_of_its_element": {"V 3d": 1.74, "Pd 4d": 0.92}}, "structure": {"cell": {"a": 3.883, "c": 15.594}, "sites": [["V", "2a", 0, 0, 0], ["Pd", "2b", 0, 0, 0.5], ["Pd", "4e", 0, 0, 0.2508], ["Pd", "8g", 0, 0.5, 0.1204]], "relaxed_in": "r²SCAN", "starting_structure": "a calculated one from the Alexandria database"}, "ground_state": {"method": "r²SCAN", "program": "our DFT code", "energy_above_hull_meV_per_atom": 10, "magnetic_order": "antiferromagnetic"}, "notes_on_the_results": {"notes": ["Within 1.5 eV of the Fermi level the density of states, per eV and atom and averaged over about 0.1 eV, is highest (1.79) at the lower end of that range. Within 1.5 eV of the Fermi level it is lowest (0.46) at +1.00 eV."]}, "run_times": {"this_property": ["Our DFT code, r²SCAN single point with density of states (16 atoms, 7×7×7 k-mesh, 2,028-point k-mesh for the density of states, spin-polarised): 14 min on 16 vCPUs (AMD EPYC)."]}}